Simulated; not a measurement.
{"series": "The residual resistivity of Al8Mo3 (space group C2/m) with defects, about 6 for each 100 of all the crystal's sites", "what_changes": "the defect", "about": "These values are gathered from the members' own records, and the series may have further members that aren't given here. A pair of members is compared in the methods that have both. The methods disagree on it if two put it in opposite orders, each by more than any stated margin, and it's otherwise too close to tell if one is within that margin. Signs are counted likewise. A percentage is null where the mean size is within the margin. Agreement between methods doesn't show that they're right.", "quantities": [{"quantity": "the residual resistivity, in µΩ·cm", "methods_and_checks": ["The Kubo–Greenwood formula on plane-wave DFT in VASP, with our own extrapolation from an added scattering rate η to none, in three random supercells of about 200 sites, with their atoms at rest after relaxations by a learned potential and then PBEsol. The cells' scatter leaves a value unsure by several per cent or more, in all the methods alike, so close members' order is unsure. We didn't calculate whether a crystal would hold so much disorder. We compared about 680 of our results with about 3 defects for each 100 sites, in PBEsol, with the dilute limit by another method and program, which they needn't match exactly. In hosts with ample carriers, about 530 defects with no spin gave a median of 0.99 times that limit, with four fifths between 0.78 and 1.22 times, and all between 0.3 and 2.5. Another 70 weak scatterers, whose limit is under 5 µΩ·cm, gave 0.8 to 2.3 times, and 34 that were run with spin 0.2 to 1.9. In semimetals and other hosts with few carriers, 46 gave 0.1 to 3.3 times. That leaves out the cases that we call unresolved and ten whose guests lay in another place, and no larger amount was compared. The functionals share these errors, so their spread is no bound on them. This method narrowly passed its lab check on crystals. r²SCAN (or PBEsol, for three with moments) was off by a factor of 1.32 on average, where our limit for passing is 1.35, against the measured residual resistivities of 21 crystals with 2 to 26% of vacancies or solutes. It gave 0.6 to 1.3 times the measured value, but 3.5 times for one nitride whose perfect crystal is unstable. It put in the right order all ten pairs that differ only in amount, and whose measured values differ by over 20%. None had interstitials or exchanged atoms, and none was of NiAl, TiN, Ru, Mo, Rh or Ir."], "members": [{"member": "Al on sites of Mo", "note": "Above about 300 µΩ·cm, localisation and the functionals' too small gaps matter, so the true value may be far higher. The perfect crystal should give zero, but gives 700 µΩ·cm in r²SCAN, 860 µΩ·cm in PBEsol and 860 µΩ·cm in LDA, as the fit can take low transitions between a crystal's own bands for scattering. But these cells' spectrum in PBEsol is flat on average up to 0.3 eV, and each method's value is within 10% of what its lowest 0.05 eV gives with no fit, so the fit probably doesn't err so here. The perfect crystal has few or slow carriers, which so few k-points sample poorly, so with few or weak defects the value may be off severalfold.", "r²SCAN": 376.0, "PBEsol": 358.0, "LDA": 357.0}, {"member": "Mo on sites of Al", "note": "This method couldn't resolve the resistivity, so none is given. The perfect crystal should give zero, but on average over the functionals it gives over half as much as these cells, as the fit can take low transitions between a crystal's own bands for scattering."}, {"member": "vacancies on sites of Al", "note": "The perfect crystal should give zero, but gives 700 µΩ·cm in r²SCAN, 860 µΩ·cm in PBEsol and 860 µΩ·cm in LDA, as the fit can take low transitions between a crystal's own bands for scattering. So the method may not resolve this value, which could be much too high. The perfect crystal has few or slow carriers, which so few k-points sample poorly, so with few or weak defects the value may be off severalfold.", "r²SCAN": 1020.0, "PBEsol": 812.0, "LDA": 790.0}, {"member": "vacancies on sites of Mo", "note": "Above about 300 µΩ·cm, localisation and the functionals' too small gaps matter, so the true value may be far higher. The perfect crystal should give zero, but gives 700 µΩ·cm in r²SCAN, 860 µΩ·cm in PBEsol and 860 µΩ·cm in LDA, as the fit can take low transitions between a crystal's own bands for scattering. But these cells' spectrum in PBEsol is flat on average up to 0.3 eV, and each method's value is within 10% of what its lowest 0.05 eV gives with no fit, so the fit probably doesn't err so here. The perfect crystal has few or slow carriers, which so few k-points sample poorly, so with few or weak defects the value may be off severalfold.", "r²SCAN": 773.0, "PBEsol": 715.0, "LDA": 708.0}], "agreement": {"margin": 2.0, "all methods": {"on_each_member's_sign": {"agree": 3, "disagree": 0}, "on_each_pair's_order": {"agree": 3, "disagree": 0}}, "PBEsol against r²SCAN": {"on_each_member's_sign": {"agree": 3, "disagree": 0}, "on_each_pair's_order": {"agree": 3, "disagree": 0}, "mean_difference": -94.7, "mean_absolute_difference_as_percent_of_the_mean_size": 13.1, "mean_absolute_difference_in_changes_between_members_as_percent_of_their_mean_size": 29.5}, "LDA against r²SCAN": {"on_each_member's_sign": {"agree": 3, "disagree": 0}, "on_each_pair's_order": {"agree": 3, "disagree": 0}, "mean_difference": -105.0, "mean_absolute_difference_as_percent_of_the_mean_size": 14.5, "mean_absolute_difference_in_changes_between_members_as_percent_of_their_mean_size": 32.8}}}]}